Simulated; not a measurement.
{"series": "Core levels of the products of the adsorption of the compounds MCl3 on Si(100)-(2×1), with one OH and one H on each dimer, and every OH on the same side of the row", "what_changes": "the central atom M", "about": "These values are gathered from the members' own records, and the series may have further members that aren't given here. A pair of members is compared in the methods that have both. The methods disagree on it if two put it in opposite orders, each by more than any stated margin, and it's otherwise too close to tell if one is within that margin. Signs are counted likewise. A percentage is null where the mean size is within the margin. Agreement between methods doesn't show that they're right.", "quantities": [{"quantity": "shift of the named atom's line from the free molecule's, in eV", "methods_and_checks": ["Plane-wave PAW DFT in VASP 6.6.1, as the difference of total energies with and without a core hole, corrected on a surface for the hole's periodic images. Each functional takes the same structure, which r²SCAN+rVV10 in our DFT code relaxed, mostly from a learned potential's proposal. Each element's binding energies are tied to one measured line, so the functionals' agreement on their size shows little, and it's their changes between members that test them. The runs have a frozen core, and on our test molecules r²SCAN's 2p shifts of Al, Si, P and S were on average 6 to 7% larger than all-electron PySCF's, by up to 0.6 eV, and some metals' were off by as large a share or more. A small shift whose initial- and final-state parts nearly cancel can be off by a larger one. A member with unlike atoms of an element gives the sort that its note names. Unless the quantity names an element, that atom can be of another element from one member to the next, as the one that binds comes first. Outside metals each face has its own zero, its vacuum level, so a change of binding energy between faces includes that of their potentials, and spectra wouldn't show it as it stands. Members can differ in their site and coverage, and their own records have the known errors."], "members": [{"member": "BCl3", "note": "1s of B in BCl2, bonded to 2 Cl, and to O of the surface; counted from free BCl3's B bonded to 3 Cl; its sort is unchecked against measurements", "r²SCAN": -2.49, "HSE06": -2.51, "PBEsol": -2.52}, {"member": "PCl3", "note": "2p3/2 of P in Cl2P, bonded to 2 Cl, and to Si of the surface; counted from free PCl3's P bonded to 3 Cl; its own record has a doubt; its sort is unchecked against measurements. Its energy was slow to settle, probably as electrons drifted into a level that the hole pulls down, so every functional's value may include some or all of that transfer.", "r²SCAN": -3.83, "HSE06": -3.82, "PBEsol": -3.77}], "agreement": {"margin": 0.1, "all methods": {"on_each_member's_sign": {"agree": 2, "disagree": 0}, "on_each_pair's_order": {"agree": 1, "disagree": 0}}, "HSE06 against r²SCAN": {"on_each_member's_sign": {"agree": 2, "disagree": 0}, "on_each_pair's_order": {"agree": 1, "disagree": 0}, "mean_difference": -0.005, "mean_absolute_difference_as_percent_of_the_mean_size": 0.5, "mean_absolute_difference_in_changes_between_members_as_percent_of_their_mean_size": 2.2}, "PBEsol against r²SCAN": {"on_each_member's_sign": {"agree": 2, "disagree": 0}, "on_each_pair's_order": {"agree": 1, "disagree": 0}, "mean_difference": 0.015, "mean_absolute_difference_as_percent_of_the_mean_size": 1.4, "mean_absolute_difference_in_changes_between_members_as_percent_of_their_mean_size": 6.7}}}, {"quantity": "Cl 2p3/2 binding energy from the clean face's vacuum level, in eV", "methods_and_checks": ["Plane-wave PAW DFT in VASP 6.6.1, as the difference of total energies with and without a core hole, corrected on a surface for the hole's periodic images. Each functional takes the same structure, which r²SCAN+rVV10 in our DFT code relaxed, mostly from a learned potential's proposal. Each element's binding energies are tied to one measured line, so the functionals' agreement on their size shows little, and it's their changes between members that test them. The runs have a frozen core, and on our test molecules r²SCAN's 2p shifts of Al, Si, P and S were on average 6 to 7% larger than all-electron PySCF's, by up to 0.6 eV, and some metals' were off by as large a share or more. A small shift whose initial- and final-state parts nearly cancel can be off by a larger one. A member with unlike atoms of an element gives the sort that its note names. Unless the quantity names an element, that atom can be of another element from one member to the next, as the one that binds comes first. Outside metals each face has its own zero, its vacuum level, so a change of binding energy between faces includes that of their potentials, and spectra wouldn't show it as it stands. Members can differ in their site and coverage, and their own records have the known errors."], "members": [{"member": "BCl3", "note": "2p3/2 of Cl, bonded to Si of the surface; its sort is unchecked against measurements", "r²SCAN": 203.62, "HSE06": 203.61, "PBEsol": 203.56}, {"member": "PCl3", "note": "2p3/2 of Cl, bonded to Si of the surface; its sort is unchecked against measurements", "r²SCAN": 203.9, "HSE06": 203.89, "PBEsol": 203.83}], "agreement": {"margin": 0.1, "all methods": {"on_each_member's_sign": {"agree": 2, "disagree": 0}, "on_each_pair's_order": {"agree": 1, "disagree": 0}}, "HSE06 against r²SCAN": {"on_each_member's_sign": {"agree": 2, "disagree": 0}, "on_each_pair's_order": {"agree": 1, "disagree": 0}, "mean_difference": -0.01, "mean_absolute_difference_as_percent_of_the_mean_size": 0.0, "mean_absolute_difference_in_changes_between_members_as_percent_of_their_mean_size": 0.0}, "PBEsol against r²SCAN": {"on_each_member's_sign": {"agree": 2, "disagree": 0}, "on_each_pair's_order": {"agree": 1, "disagree": 0}, "mean_difference": -0.065, "mean_absolute_difference_as_percent_of_the_mean_size": 0.0, "mean_absolute_difference_in_changes_between_members_as_percent_of_their_mean_size": 3.6}}}, {"quantity": "shift from the substrate's own line, of a surface atom that the species has changed, in eV", "methods_and_checks": ["Plane-wave PAW DFT in VASP 6.6.1, as the difference of total energies with and without a core hole, corrected on a surface for the hole's periodic images. Each functional takes the same structure, which r²SCAN+rVV10 in our DFT code relaxed, mostly from a learned potential's proposal. Each element's binding energies are tied to one measured line, so the functionals' agreement on their size shows little, and it's their changes between members that test them. The runs have a frozen core, and on our test molecules r²SCAN's 2p shifts of Al, Si, P and S were on average 6 to 7% larger than all-electron PySCF's, by up to 0.6 eV, and some metals' were off by as large a share or more. A small shift whose initial- and final-state parts nearly cancel can be off by a larger one. A member with unlike atoms of an element gives the sort that its note names. Unless the quantity names an element, that atom can be of another element from one member to the next, as the one that binds comes first. Outside metals each face has its own zero, its vacuum level, so a change of binding energy between faces includes that of their potentials, and spectra wouldn't show it as it stands. Members can differ in their site and coverage, and their own records have the known errors."], "members": [{"member": "BCl3", "note": "2p3/2 of surface Si bonded to 3 Si, and to Cl of the species; its sort is unchecked against measurements", "r²SCAN": 1.07, "HSE06": 1.08, "PBEsol": 0.97}, {"member": "PCl3", "note": "2p3/2 of surface Si bonded to O and 2 Si, and to Cl of the species; its sort is unchecked against measurements", "r²SCAN": 1.86, "HSE06": 1.85, "PBEsol": 1.65}], "agreement": {"margin": 0.1, "all methods": {"on_each_member's_sign": {"agree": 2, "disagree": 0}, "on_each_pair's_order": {"agree": 1, "disagree": 0}}, "HSE06 against r²SCAN": {"on_each_member's_sign": {"agree": 2, "disagree": 0}, "on_each_pair's_order": {"agree": 1, "disagree": 0}, "mean_difference": 0.0, "mean_absolute_difference_as_percent_of_the_mean_size": 0.7, "mean_absolute_difference_in_changes_between_members_as_percent_of_their_mean_size": 2.5}, "PBEsol against r²SCAN": {"on_each_member's_sign": {"agree": 2, "disagree": 0}, "on_each_pair's_order": {"agree": 1, "disagree": 0}, "mean_difference": -0.155, "mean_absolute_difference_as_percent_of_the_mean_size": 10.6, "mean_absolute_difference_in_changes_between_members_as_percent_of_their_mean_size": 13.9}}}]}